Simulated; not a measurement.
{"material": "amorphous Zn₀.₉Hf₀.₁O₀.₆₇N₀.₂₉ on GaN", "family": "amorphous insulators on GaN and silicon carbide", "design": {"channel": "GaN", "host": "Zn", "guest": "Hf", "share": 0.1, "nitrogen": 0.3}, "what": "one periodic stack of amorphous Zn₀.₉Hf₀.₁O₀.₆₇N₀.₂₉ and GaN(0001), with two interfaces", "formula": "Ga120Hf8Zn68H18N144O57", "method": "Quenched from the melt with the learned potential PET-MAD, and partly relaxed in r²SCAN with the channel's inner planes held. The barriers use this stack's line-up, HSE06 edges for the channel, and dielectric-dependent PBE0 edges for the vibrating glass. The channel is two mirrored halves, whose backs are capped with hydrogen and face each other across a gap.", "check_against_measurements": {"summary": "Barriers for holes were compared with 18 photoemission values from three groups, mostly of simple oxides on GaN. A change of insulator within one group's values was 0.63 eV off, against 1.03 eV for predicting no change, but among the metal oxides alone it was hardly better than predicting no change. Barriers for electrons failed the same check (1.6 eV off, no better than no change), and oxynitrides, the interface's own dipole and the other properties are unchecked.", "properties": {"barrier for holes": {"bar": "missed, with an error in a change of 0.63 eV, where 0.5 was allowed and predicting no change gives 1.03", "least_change_taken_as_resolved": "0.65 eV"}}, "failed": {"barrier for electrons": "an error in a change of 1.63 eV, against a bar of 0.50 and 1.60 for predicting no change"}}, "known_limit": "Against 12 measured cases on GaN and SiC, ten of this method's conduction edges were within about 0.8 eV, as often high as low. MgO's was about 3 eV too low, and that of an oxide of Al and Ti 1.5 eV too high. So a change in the barrier for electrons between insulators was no better than predicting none.", "caveats": ["By our own rule, a cell is partly crystallised if its cations' strongest Bragg peak is over half a perfect crystal's. Glassy ones have 0.15 to 0.4 of it, and some lie between.", "The hybrid's gaps of these glasses can miss those of real films by about 2 eV either way. Silica's is 9.9 eV against a measured 8.9 (Afanas'ev and Stesmans, 2000), and MgO's barriers on GaN are 2.3 eV for holes and 0.1 for electrons, against a measured 1.2 and 2.8 (Supardan and colleagues, 2019)."], "against_photoemission": "This very pair wasn't compared. In the check's ZnO on GaN, the barrier for holes is 0.71 eV below one group's measured value. Nitrogen moves the valence edge, and this design may miss by another amount.", "quench_ps": 14.4, "partly_crystallised": false, "strongest_bragg_peak_of_the_cations": 0.292, "barriers_ev": {"electrons": -0.646, "holes": -0.06}, "r2scan_gap_at_one_k_point_ev": 1.39, "largest_force_left_ev_angstrom": 0.03, "structure_from_learned_potential": {"lattice_angstrom": [[9.567, 5.524, 0.0], [-9.567, 5.524, 0.0], [0.0, 0.0, 49.477]], "sites_fractional": [["Ga", 0.0049, 0.5011, 0.5672], ["Ga", 0.17, 0.835, 0.5653], ["Ga", 0.0019, 0.0019, 0.5647], ["Ga", 0.1661, 0.3337, 0.5688], ["Ga", 0.3395, 0.6664, 0.5673], ["Ga", 0.3381, 0.1697, 0.5666], ["Ga", 0.5011, 0.4999, 0.5658], ["Ga", 0.6683, 0.8367, 0.566], ["Ga", 0.5005, 0.0043, 0.5666], ["Ga", 0.6728, 0.3359, 0.5676], ["Ga", 0.8382, 0.6701, 0.5669], ["Ga", 0.8366, 0.1683, 0.5676], ["N", 0.1719, 0.6668, 0.5545], ["N", 0.3357, 0.0032, 0.5535], ["N", 0.1714, 0.1705, 0.5541], ["N", 0.3336, 0.4987, 0.5543], ["N", 0.5012, 0.8366, 0.5545], ["N", 0.5057, 0.3353, 0.5543], ["N", 0.6679, 0.6689, 0.554], ["N", 0.8337, 0.0022, 0.5537], ["N", 0.67, 0.1681, 0.5547], ["N", 0.8384, 0.5019, 0.5544], ["N", 0.0035, 0.8352, 0.553], ["N", 0.0011, 0.3337, 0.5544], ["Ga", 0.1672, 0.6661, 0.5146], ["Ga", 0.3337, 0.0007, 0.5142], ["Ga", 0.1678, 0.168, 0.5146], ["Ga", 0.3328, 0.4994, 0.5147], ["Ga", 0.4998, 0.8336, 0.5146], ["Ga", 0.501, 0.3334, 0.5145], ["Ga", 0.6671, 0.6669, 0.5144], ["Ga", 0.8332, 0.0006, 0.5142], ["Ga", 0.6675, 0.1671, 0.5148], ["Ga", 0.834, 0.5001, 0.5148], ["Ga", 0.0002, 0.8332, 0.514], ["Ga", 0.0003, 0.3333, 0.5148], ["N", 0.0, 0.5, 0.5017], ["N", 0.1667, 0.8333, 0.5017], ["N", 0.0, 0.0, 0.5017], ["N", 0.1667, 0.3333, 0.5017], ["N", 0.3333, 0.6667, 0.5017], ["N", 0.3333, 0.1667, 0.5017], ["N", 0.5, 0.5, 0.5017], ["N", 0.6667, 0.8333, 0.5017], ["N", 0.5, 0.0, 0.5017], ["N", 0.6667, 0.3333, 0.5017], ["N", 0.8333, 0.6667, 0.5017], ["N", 0.8333, 0.1667, 0.5017], ["Ga", 0.0, 0.5, 0.4621], ["Ga", 0.1667, 0.8333, 0.4621], ["Ga", 0.0, 0.0, 0.4621], ["Ga", 0.1667, 0.3333, 0.4621], ["Ga", 0.3333, 0.6667, 0.4621], ["Ga", 0.3333, 0.1667, 0.4621], ["Ga", 0.5, 0.5, 0.4621], ["Ga", 0.6667, 0.8333, 0.4621], ["Ga", 0.5, 0.0, 0.4621], ["Ga", 0.6667, 0.3333, 0.4621], ["Ga", 0.8333, 0.6667, 0.4621], ["Ga", 0.8333, 0.1667, 0.4621], ["N", 0.1667, 0.6667, 0.4492], ["N", 0.3333, 1.0, 0.4492], ["N", 0.1667, 0.1667, 0.4492], ["N", 0.3333, 0.5, 0.4492], ["N", 0.5, 0.8333, 0.4492], ["N", 0.5, 0.3333, 0.4492], ["N", 0.6667, 0.6667, 0.4492], ["N", 0.8333, 1.0, 0.4492], ["N", 0.6667, 0.1667, 0.4492], ["N", 0.8333, 0.5, 0.4492], ["N", 0.0, 0.8333, 0.4492], ["N", 1.0, 0.3333, 0.4492], ["Ga", 0.1667, 0.6667, 0.4096], ["Ga", 0.3333, 1.0, 0.4096], ["Ga", 0.1667, 0.1667, 0.4096], ["Ga", 0.3333, 0.5, 0.4096], ["Ga", 0.5, 0.8333, 0.4096], ["Ga", 0.5, 0.3333, 0.4096], ["Ga", 0.6667, 0.6667, 0.4096], ["Ga", 0.8333, 1.0, 0.4096], ["Ga", 0.6667, 0.1667, 0.4096], ["Ga", 0.8333, 0.5, 0.4096], ["Ga", 0.0, 0.8333, 0.4096], ["Ga", 1.0, 0.3333, 0.4096], ["N", 0.0, 0.5, 0.3967], ["N", 0.1667, 0.8333, 0.3967], ["N", 0.0, 0.0, 0.3967], ["N", 0.1667, 0.3333, 0.3967], ["N", 0.3333, 0.6667, 0.3967], ["N", 0.3333, 0.1667, 0.3967], ["N", 0.5, 0.5, 0.3967], ["N", 0.6667, 0.8333, 0.3967], ["N", 0.5, 0.0, 0.3967], ["N", 0.6667, 0.3333, 0.3967], ["N", 0.8333, 0.6667, 0.3967], ["N", 0.8333, 0.1667, 0.3967], ["Ga", 0.0, 0.5, 0.3571], ["Ga", 0.1667, 0.8333, 0.3571], ["Ga", 0.0, 0.0, 0.3571], ["Ga", 0.1667, 0.3333, 0.3571], ["Ga", 0.3333, 0.6667, 0.3571], ["Ga", 0.3333, 0.1667, 0.3571], ["Ga", 0.5, 0.5, 0.3571], ["Ga", 0.6667, 0.8333, 0.3571], ["Ga", 0.5, 0.0, 0.3571], ["Ga", 0.6667, 0.3333, 0.3571], ["Ga", 0.8333, 0.6667, 0.3571], ["Ga", 0.8333, 0.1667, 0.3571], ["N", 0.1667, 0.6667, 0.3442], ["N", 0.3333, 1.0, 0.3442], ["N", 0.1667, 0.1667, 0.3442], ["N", 0.3333, 0.5, 0.3442], ["N", 0.5, 0.8333, 0.3442], ["N", 0.5, 0.3333, 0.3442], ["N", 0.6667, 0.6667, 0.3442], ["N", 0.8333, 1.0, 0.3442], ["N", 0.6667, 0.1667, 0.3442], ["N", 0.8333, 0.5, 0.3442], ["N", 0.0, 0.8333, 0.3442], ["N", 1.0, 0.3333, 0.3442], ["H", 0.3333, 1.0, 0.3236], ["H", 0.1667, 0.1667, 0.3236], ["H", 0.3333, 0.5, 0.3236], ["H", 0.5, 0.8333, 0.3236], ["H", 0.6667, 0.6667, 0.3236], ["H", 0.6667, 0.1667, 0.3236], ["H", 0.8333, 0.5, 0.3236], ["H", 0.0, 0.8333, 0.3236], ["H", 1.0, 0.3333, 0.3236], ["Ga", 0.0032, 0.5033, 0.0013], ["Ga", 0.1634, 0.8347, 0.0012], ["Ga", 0.996, 0.9995, 0.9995], ["Ga", 0.1631, 0.331, 0.9977], ["Ga", 0.3327, 0.6649, 0.0018], ["Ga", 0.3341, 0.1677, 0.9999], ["Ga", 0.4949, 0.4999, 0.0018], ["Ga", 0.6659, 0.8335, 0.9966], ["Ga", 0.4995, 0.0003, 0.0013], ["Ga", 0.668, 0.334, 0.0015], ["Ga", 0.8311, 0.6629, 0.9998], ["Ga", 0.8324, 0.1664, 0.9992], ["N", 0.1682, 0.6708, 0.0137], ["N", 0.3319, 0.0007, 0.0129], ["N", 0.1656, 0.1652, 0.0121], ["N", 0.3272, 0.496, 0.0137], ["N", 0.5013, 0.8333, 0.0127], ["N", 0.4997, 0.3334, 0.0131], ["N", 0.6661, 0.6677, 0.0122], ["N", 0.8298, 0.9989, 0.0121], ["N", 0.6668, 0.1666, 0.0132], ["N", 0.8342, 0.5004, 0.0134], ["N", 0.9955, 0.8322, 0.0127], ["N", 0.9984, 0.3328, 0.0125], ["Ga", 0.1671, 0.6673, 0.053], ["Ga", 0.3333, 0.0004, 0.0526], ["Ga", 0.1665, 0.1668, 0.0519], ["Ga", 0.3318, 0.4987, 0.0528], ["Ga", 0.5012, 0.8333, 0.0523], ["Ga", 0.4998, 0.3331, 0.0527], ["Ga", 0.6671, 0.6679, 0.052], ["Ga", 0.8324, 0.9995, 0.0518], ["Ga", 0.6675, 0.1667, 0.0527], ["Ga", 0.8337, 0.5005, 0.0528], ["Ga", 0.9991, 0.8334, 0.0524], ["Ga", 0.0001, 0.3328, 0.0521], ["N", 0.0, 0.5, 0.0654], ["N", 0.1667, 0.8333, 0.0654], ["N", 0.0, 0.0, 0.0654], ["N", 0.1667, 0.3333, 0.0654], ["N", 0.3333, 0.6667, 0.0654], ["N", 0.3333, 0.1667, 0.0654], ["N", 0.5, 0.5, 0.0654], ["N", 0.6667, 0.8333, 0.0654], ["N", 0.5, 0.0, 0.0654], ["N", 0.6667, 0.3333, 0.0654], ["N", 0.8333, 0.6667, 0.0654], ["N", 0.8333, 0.1667, 0.0654], ["Ga", 0.0, 0.5, 0.105], ["Ga", 0.1667, 0.8333, 0.105], ["Ga", 0.0, 0.0, 0.105], ["Ga", 0.1667, 0.3333, 0.105], ["Ga", 0.3333, 0.6667, 0.105], ["Ga", 0.3333, 0.1667, 0.105], ["Ga", 0.5, 0.5, 0.105], ["Ga", 0.6667, 0.8333, 0.105], ["Ga", 0.5, 0.0, 0.105], ["Ga", 0.6667, 0.3333, 0.105], ["Ga", 0.8333, 0.6667, 0.105], ["Ga", 0.8333, 0.1667, 0.105], ["N", 0.1667, 0.6667, 0.1179], ["N", 0.3333, 1.0, 0.1179], ["N", 0.1667, 0.1667, 0.1179], ["N", 0.3333, 0.5, 0.1179], ["N", 0.5, 0.8333, 0.1179], ["N", 0.5, 0.3333, 0.1179], ["N", 0.6667, 0.6667, 0.1179], ["N", 0.8333, 1.0, 0.1179], ["N", 0.6667, 0.1667, 0.1179], ["N", 0.8333, 0.5, 0.1179], ["N", 0.0, 0.8333, 0.1179], ["N", 1.0, 0.3333, 0.1179], ["Ga", 0.1667, 0.6667, 0.1575], ["Ga", 0.3333, 1.0, 0.1575], ["Ga", 0.1667, 0.1667, 0.1575], ["Ga", 0.3333, 0.5, 0.1575], ["Ga", 0.5, 0.8333, 0.1575], ["Ga", 0.5, 0.3333, 0.1575], ["Ga", 0.6667, 0.6667, 0.1575], ["Ga", 0.8333, 1.0, 0.1575], ["Ga", 0.6667, 0.1667, 0.1575], ["Ga", 0.8333, 0.5, 0.1575], ["Ga", 0.0, 0.8333, 0.1575], ["Ga", 1.0, 0.3333, 0.1575], ["N", 0.0, 0.5, 0.1704], ["N", 0.1667, 0.8333, 0.1704], ["N", 0.0, 0.0, 0.1704], ["N", 0.1667, 0.3333, 0.1704], ["N", 0.3333, 0.6667, 0.1704], ["N", 0.3333, 0.1667, 0.1704], ["N", 0.5, 0.5, 0.1704], ["N", 0.6667, 0.8333, 0.1704], ["N", 0.5, 0.0, 0.1704], ["N", 0.6667, 0.3333, 0.1704], ["N", 0.8333, 0.6667, 0.1704], ["N", 0.8333, 0.1667, 0.1704], ["Ga", 0.0, 0.5, 0.21], ["Ga", 0.1667, 0.8333, 0.21], ["Ga", 0.0, 0.0, 0.21], ["Ga", 0.1667, 0.3333, 0.21], ["Ga", 0.3333, 0.6667, 0.21], ["Ga", 0.3333, 0.1667, 0.21], ["Ga", 0.5, 0.5, 0.21], ["Ga", 0.6667, 0.8333, 0.21], ["Ga", 0.5, 0.0, 0.21], ["Ga", 0.6667, 0.3333, 0.21], ["Ga", 0.8333, 0.6667, 0.21], ["Ga", 0.8333, 0.1667, 0.21], ["N", 0.1667, 0.6667, 0.2229], ["N", 0.3333, 1.0, 0.2229], ["N", 0.1667, 0.1667, 0.2229], ["N", 0.3333, 0.5, 0.2229], ["N", 0.5, 0.8333, 0.2229], ["N", 0.5, 0.3333, 0.2229], ["N", 0.6667, 0.6667, 0.2229], ["N", 0.8333, 1.0, 0.2229], ["N", 0.6667, 0.1667, 0.2229], ["N", 0.8333, 0.5, 0.2229], ["N", 0.0, 0.8333, 0.2229], ["N", 1.0, 0.3333, 0.2229], ["H", 0.3333, 1.0, 0.2435], ["H", 0.1667, 0.1667, 0.2435], ["H", 0.3333, 0.5, 0.2435], ["H", 0.5, 0.8333, 0.2435], ["H", 0.6667, 0.6667, 0.2435], ["H", 0.6667, 0.1667, 0.2435], ["H", 0.8333, 0.5, 0.2435], ["H", 0.0, 0.8333, 0.2435], ["H", 1.0, 0.3333, 0.2435], ["Zn", 0.1888, 0.0096, 0.7251], ["O", 0.7833, 0.5663, 0.754], ["O", 0.3509, 0.1747, 0.6049], ["Zn", 0.8395, 0.993, 0.6218], ["O", 0.757, 0.037, 0.7686], ["O", 0.8797, 0.6133, 0.8181], ["O", 0.0156, 0.845, 0.7166], ["Zn", 0.8598, 0.5261, 0.6208], ["Zn", 0.0221, 0.1574, 0.7215], ["Zn", 0.9399, 0.4487, 0.8348], ["N", 0.9358, 0.6258, 0.6582], ["Zn", 0.3407, 0.913, 0.7738], ["O", 0.9355, 0.3978, 0.7944], ["Zn", 0.5107, 0.8574, 0.6222], ["O", 0.6648, 0.8383, 0.6049], ["Zn", 0.982, 0.2046, 0.845], ["O", 0.829, 0.6499, 0.9613], ["Zn", 0.9781, 0.6604, 0.7214], ["Zn", 0.8161, 0.4838, 0.7849], ["O", 0.9994, 0.1839, 0.658], ["Zn", 0.8433, 0.4802, 0.9443], ["Zn", 0.6637, 0.1693, 0.9467], ["Zn", 0.3367, 0.7605, 0.7257], ["Zn", 0.6489, 0.2035, 0.8477], ["Zn", 0.8527, 0.7353, 0.667], ["Zn", 0.1649, 0.165, 0.946], ["O", 0.8268, 0.1661, 0.961], ["Zn", 0.8343, 0.2193, 0.8937], ["O", 0.4832, 0.4965, 0.9643], ["O", 0.6016, 0.4222, 0.657], ["O", 0.0188, 0.5036, 0.606], ["N", 0.3306, 0.0549, 0.7522], ["O", 0.6725, 0.3359, 0.9636], ["Zn", 0.0589, 0.0393, 0.6699], ["O", 0.0894, 0.1202, 0.7546], ["Zn", 0.4623, 0.8473, 0.673], ["Zn", 0.0879, 0.3576, 0.7885], ["N", 0.6605, 0.8282, 0.957], ["Zn", 0.5423, 0.623, 0.7051], ["O", 0.3303, 0.661, 0.9641], ["Zn", 0.8209, 0.9962, 0.9411], ["Zn", 0.3617, 0.6972, 0.8908], ["Zn", 0.8349, 0.8222, 0.7205], ["O", 0.3467, 0.1712, 0.9612], ["Zn", 0.0134, 0.5089, 0.8879], ["O", 0.1981, 0.8053, 0.8005], ["O", 0.4927, 0.0117, 0.6046], ["Zn", 0.3171, 0.2267, 0.8505], ["Zn", 0.6742, 0.6703, 0.6135], ["O", 0.0185, 0.5245, 0.964], ["Zn", 0.0068, 0.8405, 0.6181], ["Zn", 0.3661, 0.6546, 0.7802], ["Zn", 0.196, 0.6744, 0.6204], ["N", 0.1373, 0.2014, 0.8636], ["Zn", 0.2997, 0.4138, 0.7389], ["O", 0.1787, 0.8363, 0.6027], ["O", 0.1696, 0.0673, 0.9144], ["O", 0.7301, 0.6433, 0.6978], ["Zn", 0.5791, 0.318, 0.893], ["O", 0.3382, 0.8323, 0.9231], ["Zn", 0.4811, 0.1815, 0.8106], ["Zn", 0.5196, 0.9065, 0.8343], ["Zn", 0.5099, 0.1521, 0.7351], ["N", 0.4936, 0.8637, 0.8732], ["Zn", 0.0778, 0.4829, 0.7], ["Zn", 0.3319, 0.4787, 0.6217], ["Zn", 0.5497, 0.6796, 0.8311], ["N", 0.4344, 0.8176, 0.7587], ["Zn", 0.9288, 0.0306, 0.7781], ["Hf", 0.6649, 0.4887, 0.8377], ["Hf", 0.0137, 0.999, 0.8894], ["N", 0.3092, 0.8172, 0.6497], ["O", 0.9983, 0.0052, 0.6018], ["Zn", 0.1829, 0.688, 0.9485], ["O", 0.6825, 0.3486, 0.8111], ["O", 0.897, 0.8511, 0.7915], ["O", 0.8059, 0.5441, 0.8687], ["Zn", 0.8598, 0.8763, 0.8288], ["O", 0.3979, 0.7115, 0.8187], ["N", 0.2722, 0.4536, 0.7754], ["O", 0.9882, 0.995, 0.9616], ["Zn", 0.1303, 0.708, 0.6683], ["O", 0.6008, 0.1662, 0.9094], ["Zn", 0.0062, 0.3442, 0.9446], ["O", 0.135, 0.3543, 0.7134], ["N", 0.4447, 0.4306, 0.716], ["Zn", 0.6763, 0.1653, 0.6256], ["O", 0.5043, 0.7694, 0.7032], ["Zn", 0.4773, 0.9836, 0.8979], ["O", 0.836, 0.0082, 0.7122], ["Zn", 0.7867, 0.3412, 0.7335], ["O", 0.6823, 0.3362, 0.6055], ["O", 0.6771, 0.7632, 0.7445], ["Zn", 0.0214, 0.782, 0.799], ["Zn", 0.5113, 0.3483, 0.9482], ["N", 0.6044, 0.2946, 0.7045], ["O", 0.7014, 0.8801, 0.8392], ["O", 0.4982, 0.0061, 0.9634], ["O", 0.8626, 0.9047, 0.6569], ["N", 0.5953, 0.5696, 0.8055], ["O", 0.4329, 0.1344, 0.66], ["O", 0.9273, 0.8022, 0.9085], ["O", 0.15, 0.9949, 0.6414], ["Zn", 0.4121, 0.4326, 0.7953], ["O", 0.8401, 0.1663, 0.6062], ["Zn", 0.5888, 0.1256, 0.6814], ["Zn", 0.6922, 0.9254, 0.8783], ["O", 0.9926, 0.8858, 0.8545], ["Zn", 0.9868, 0.8307, 0.9461], ["Zn", 0.7818, 0.6196, 0.9018], ["Zn", 0.4916, 0.832, 0.9482], ["Hf", 0.6274, 0.9174, 0.7388], ["Zn", 0.7872, 0.0207, 0.6749], ["N", 0.5687, 0.0694, 0.8143], ["Zn", 0.2281, 0.7031, 0.8296], ["Zn", 0.1828, 0.3392, 0.676], ["N", 0.1559, 0.3237, 0.9593], ["Zn", 0.9855, 0.7083, 0.8553], ["N", 0.8533, 0.042, 0.9005], ["N", 0.3201, 0.5201, 0.905], ["O", 0.5043, 0.501, 0.6043], ["Zn", 0.4929, 0.5259, 0.896], ["O", 0.3397, 0.2326, 0.8069], ["Zn", 0.1713, 0.1667, 0.6179], ["Zn", 0.656, 0.6531, 0.9487], ["N", 0.6083, 0.4739, 0.9169], ["N", 0.1559, 0.329, 0.6072], ["Zn", 0.3268, 0.9942, 0.9463], ["Hf", 0.7788, 0.4414, 0.6759], ["N", 0.6317, 0.0084, 0.6545], ["N", 0.9065, 0.4713, 0.71], ["O", 0.5684, 0.5748, 0.8608], ["N", 0.5143, 0.2794, 0.8556], ["N", 0.8428, 0.6773, 0.605], ["Hf", 0.7579, 0.1837, 0.7943], ["O", 0.6834, 0.2345, 0.7617], ["O", 0.5618, 0.0247, 0.7157], ["Hf", 0.4301, 0.2979, 0.6825], ["O", 0.2099, 0.1434, 0.6956], ["Hf", 0.0025, 0.3328, 0.6321], ["O", 0.953, 0.1753, 0.8052], ["Zn", 0.6317, 0.4712, 0.7282], ["Zn", 0.2102, 0.3578, 0.8857], ["Zn", 0.5209, 0.3441, 0.6215], ["O", 0.176, 0.6922, 0.7063], ["Zn", 0.3148, 0.4915, 0.9453], ["O", 0.1558, 0.8405, 0.9628], ["Hf", 0.3276, 0.9955, 0.6309], ["N", 0.9136, 0.3917, 0.9161], ["Zn", 0.7123, 0.678, 0.7759], ["N", 0.0917, 0.6095, 0.8561], ["O", 0.8184, 0.3219, 0.6515], ["Zn", 0.2536, 0.1452, 0.7734], ["N", 0.8448, 0.2608, 0.8533], ["O", 0.3579, 0.6662, 0.6056], ["O", 0.3385, 0.369, 0.6549], ["O", 0.1276, 0.4787, 0.6595]]}, "structure_after_r2scan": {"lattice_angstrom": [[9.567, 5.524, 0.0], [-9.567, 5.524, 0.0], [0.0, 0.0, 49.477]], "sites_fractional": [["Ga", 0.0057, 0.5002, 0.5677], ["Ga", 0.1708, 0.8343, 0.5658], ["Ga", 0.0026, 0.0014, 0.565], ["Ga", 0.1664, 0.3326, 0.5692], ["Ga", 0.34, 0.666, 0.5679], ["Ga", 0.3387, 0.1686, 0.5672], ["Ga", 0.5012, 0.4991, 0.5663], ["Ga", 0.669, 0.8364, 0.5663], ["Ga", 0.5008, 0.0034, 0.5673], ["Ga", 0.6733, 0.335, 0.568], ["Ga", 0.839, 0.6694, 0.5671], ["Ga", 0.837, 0.1675, 0.568], ["N", 0.1724, 0.6662, 0.5547], ["N", 0.3364, 0.0025, 0.5537], ["N", 0.1723, 0.1697, 0.5542], ["N", 0.3343, 0.4985, 0.5544], ["N", 0.5017, 0.8362, 0.5547], ["N", 0.5059, 0.3347, 0.5545], ["N", 0.6682, 0.6682, 0.5542], ["N", 0.8345, 0.0018, 0.5538], ["N", 0.6701, 0.167, 0.5548], ["N", 0.8392, 0.5011, 0.5545], ["N", 0.0045, 0.8349, 0.5532], ["N", 0.0014, 0.333, 0.5545], ["Ga", 0.1673, 0.6661, 0.5149], ["Ga", 0.3338, 0.0007, 0.5144], ["Ga", 0.1681, 0.168, 0.5148], ["Ga", 0.3328, 0.4994, 0.5149], ["Ga", 0.4998, 0.8337, 0.5149], ["Ga", 0.501, 0.3334, 0.5148], ["Ga", 0.667, 0.6669, 0.5146], ["Ga", 0.8332, 0.0007, 0.5144], ["Ga", 0.6674, 0.1669, 0.5151], ["Ga", 0.8342, 0.5, 0.515], ["Ga", 0.0004, 0.8333, 0.5142], ["Ga", 0.0003, 0.3332, 0.515], ["N", 0.0, 0.5, 0.5017], ["N", 0.1667, 0.8333, 0.5017], ["N", 0.0, 0.0, 0.5017], ["N", 0.1667, 0.3333, 0.5017], ["N", 0.3333, 0.6667, 0.5017], ["N", 0.3333, 0.1667, 0.5017], ["N", 0.5, 0.5, 0.5017], ["N", 0.6667, 0.8333, 0.5017], ["N", 0.5, 0.0, 0.5017], ["N", 0.6667, 0.3333, 0.5017], ["N", 0.8333, 0.6667, 0.5017], ["N", 0.8333, 0.1667, 0.5017], ["Ga", 0.0, 0.5, 0.4621], ["Ga", 0.1667, 0.8333, 0.4621], ["Ga", 0.0, 0.0, 0.4621], ["Ga", 0.1667, 0.3333, 0.4621], ["Ga", 0.3333, 0.6667, 0.4621], ["Ga", 0.3333, 0.1667, 0.4621], ["Ga", 0.5, 0.5, 0.4621], ["Ga", 0.6667, 0.8333, 0.4621], ["Ga", 0.5, 0.0, 0.4621], ["Ga", 0.6667, 0.3333, 0.4621], ["Ga", 0.8333, 0.6667, 0.4621], ["Ga", 0.8333, 0.1667, 0.4621], ["N", 0.1667, 0.6667, 0.4492], ["N", 0.3333, 1.0, 0.4492], ["N", 0.1667, 0.1667, 0.4492], ["N", 0.3333, 0.5, 0.4492], ["N", 0.5, 0.8333, 0.4492], ["N", 0.5, 0.3333, 0.4492], ["N", 0.6667, 0.6667, 0.4492], ["N", 0.8333, 1.0, 0.4492], ["N", 0.6667, 0.1667, 0.4492], ["N", 0.8333, 0.5, 0.4492], ["N", 0.0, 0.8333, 0.4492], ["N", 1.0, 0.3333, 0.4492], ["Ga", 0.1667, 0.6667, 0.4096], ["Ga", 0.3333, 1.0, 0.4096], ["Ga", 0.1667, 0.1667, 0.4096], ["Ga", 0.3333, 0.5, 0.4096], ["Ga", 0.5, 0.8333, 0.4096], ["Ga", 0.5, 0.3333, 0.4096], ["Ga", 0.6667, 0.6667, 0.4096], ["Ga", 0.8333, 1.0, 0.4096], ["Ga", 0.6667, 0.1667, 0.4096], ["Ga", 0.8333, 0.5, 0.4096], ["Ga", 0.0, 0.8333, 0.4096], ["Ga", 1.0, 0.3333, 0.4096], ["N", 0.0, 0.5, 0.3967], ["N", 0.1667, 0.8333, 0.3967], ["N", 0.0, 0.0, 0.3967], ["N", 0.1667, 0.3333, 0.3967], ["N", 0.3333, 0.6667, 0.3967], ["N", 0.3333, 0.1667, 0.3967], ["N", 0.5, 0.5, 0.3967], ["N", 0.6667, 0.8333, 0.3967], ["N", 0.5, 0.0, 0.3967], ["N", 0.6667, 0.3333, 0.3967], ["N", 0.8333, 0.6667, 0.3967], ["N", 0.8333, 0.1667, 0.3967], ["Ga", 0.0, 0.5, 0.3571], ["Ga", 0.1667, 0.8333, 0.3571], ["Ga", 0.0, 0.0, 0.3571], ["Ga", 0.1667, 0.3333, 0.3571], ["Ga", 0.3333, 0.6667, 0.3571], ["Ga", 0.3333, 0.1667, 0.3571], ["Ga", 0.5, 0.5, 0.3571], ["Ga", 0.6667, 0.8333, 0.3571], ["Ga", 0.5, 0.0, 0.3571], ["Ga", 0.6667, 0.3333, 0.3571], ["Ga", 0.8333, 0.6667, 0.3571], ["Ga", 0.8333, 0.1667, 0.3571], ["N", 0.1667, 0.6667, 0.3442], ["N", 0.3333, 1.0, 0.3442], ["N", 0.1667, 0.1667, 0.3442], ["N", 0.3333, 0.5, 0.3442], ["N", 0.5, 0.8333, 0.3442], ["N", 0.5, 0.3333, 0.3442], ["N", 0.6667, 0.6667, 0.3442], ["N", 0.8333, 1.0, 0.3442], ["N", 0.6667, 0.1667, 0.3442], ["N", 0.8333, 0.5, 0.3442], ["N", 0.0, 0.8333, 0.3442], ["N", 1.0, 0.3333, 0.3442], ["H", 0.3333, 1.0, 0.3236], ["H", 0.1667, 0.1667, 0.3236], ["H", 0.3333, 0.5, 0.3236], ["H", 0.5, 0.8333, 0.3236], ["H", 0.6667, 0.6667, 0.3236], ["H", 0.6667, 0.1667, 0.3236], ["H", 0.8333, 0.5, 0.3236], ["H", 0.0, 0.8333, 0.3236], ["H", 1.0, 0.3333, 0.3236], ["Ga", 0.0014, 0.5036, 0.0005], ["Ga", 0.164, 0.8363, 0.0002], ["Ga", 0.9943, 0.9981, 0.9995], ["Ga", 0.1604, 0.3301, 0.9974], ["Ga", 0.3304, 0.6636, 0.0015], ["Ga", 0.3325, 0.1676, 0.0002], ["Ga", 0.4925, 0.499, 0.0016], ["Ga", 0.6626, 0.8311, 0.9961], ["Ga", 0.4959, 0.9978, 0.0005], ["Ga", 0.6652, 0.3324, 0.0016], ["Ga", 0.8293, 0.662, 0.9995], ["Ga", 0.8283, 0.164, 0.999], ["N", 0.1663, 0.6707, 0.0133], ["N", 0.3307, 0.0006, 0.0131], ["N", 0.1632, 0.1648, 0.0122], ["N", 0.3246, 0.4948, 0.0137], ["N", 0.4993, 0.832, 0.0126], ["N", 0.4983, 0.3336, 0.0134], ["N", 0.6645, 0.6667, 0.0121], ["N", 0.8277, 0.9973, 0.012], ["N", 0.6634, 0.1644, 0.0131], ["N", 0.8326, 0.4994, 0.0133], ["N", 0.9948, 0.8311, 0.0125], ["N", 0.9955, 0.3322, 0.0121], ["Ga", 0.1668, 0.6675, 0.0526], ["Ga", 0.3331, 0.0002, 0.0525], ["Ga", 0.1661, 0.1669, 0.0518], ["Ga", 0.3314, 0.4986, 0.0526], ["Ga", 0.501, 0.8333, 0.052], ["Ga", 0.4996, 0.3333, 0.0527], ["Ga", 0.6669, 0.6678, 0.0518], ["Ga", 0.832, 0.9992, 0.0516], ["Ga", 0.6668, 0.1662, 0.0524], ["Ga", 0.8336, 0.5004, 0.0526], ["Ga", 0.9992, 0.8332, 0.0521], ["Ga", 0.9997, 0.3329, 0.0518], ["N", 0.0, 0.5, 0.0654], ["N", 0.1667, 0.8333, 0.0654], ["N", 0.0, 0.0, 0.0654], ["N", 0.1667, 0.3333, 0.0654], ["N", 0.3333, 0.6667, 0.0654], ["N", 0.3333, 0.1667, 0.0654], ["N", 0.5, 0.5, 0.0654], ["N", 0.6667, 0.8333, 0.0654], ["N", 0.5, 0.0, 0.0654], ["N", 0.6667, 0.3333, 0.0654], ["N", 0.8333, 0.6667, 0.0654], ["N", 0.8333, 0.1667, 0.0654], ["Ga", 0.0, 0.5, 0.105], ["Ga", 0.1667, 0.8333, 0.105], ["Ga", 0.0, 0.0, 0.105], ["Ga", 0.1667, 0.3333, 0.105], ["Ga", 0.3333, 0.6667, 0.105], ["Ga", 0.3333, 0.1667, 0.105], ["Ga", 0.5, 0.5, 0.105], ["Ga", 0.6667, 0.8333, 0.105], ["Ga", 0.5, 0.0, 0.105], ["Ga", 0.6667, 0.3333, 0.105], ["Ga", 0.8333, 0.6667, 0.105], ["Ga", 0.8333, 0.1667, 0.105], ["N", 0.1667, 0.6667, 0.1179], ["N", 0.3333, 1.0, 0.1179], ["N", 0.1667, 0.1667, 0.1179], ["N", 0.3333, 0.5, 0.1179], ["N", 0.5, 0.8333, 0.1179], ["N", 0.5, 0.3333, 0.1179], ["N", 0.6667, 0.6667, 0.1179], ["N", 0.8333, 1.0, 0.1179], ["N", 0.6667, 0.1667, 0.1179], ["N", 0.8333, 0.5, 0.1179], ["N", 0.0, 0.8333, 0.1179], ["N", 1.0, 0.3333, 0.1179], ["Ga", 0.1667, 0.6667, 0.1575], ["Ga", 0.3333, 1.0, 0.1575], ["Ga", 0.1667, 0.1667, 0.1575], ["Ga", 0.3333, 0.5, 0.1575], ["Ga", 0.5, 0.8333, 0.1575], ["Ga", 0.5, 0.3333, 0.1575], ["Ga", 0.6667, 0.6667, 0.1575], ["Ga", 0.8333, 1.0, 0.1575], ["Ga", 0.6667, 0.1667, 0.1575], ["Ga", 0.8333, 0.5, 0.1575], ["Ga", 0.0, 0.8333, 0.1575], ["Ga", 1.0, 0.3333, 0.1575], ["N", 0.0, 0.5, 0.1704], ["N", 0.1667, 0.8333, 0.1704], ["N", 0.0, 0.0, 0.1704], ["N", 0.1667, 0.3333, 0.1704], ["N", 0.3333, 0.6667, 0.1704], ["N", 0.3333, 0.1667, 0.1704], ["N", 0.5, 0.5, 0.1704], ["N", 0.6667, 0.8333, 0.1704], ["N", 0.5, 0.0, 0.1704], ["N", 0.6667, 0.3333, 0.1704], ["N", 0.8333, 0.6667, 0.1704], ["N", 0.8333, 0.1667, 0.1704], ["Ga", 0.0, 0.5, 0.21], ["Ga", 0.1667, 0.8333, 0.21], ["Ga", 0.0, 0.0, 0.21], ["Ga", 0.1667, 0.3333, 0.21], ["Ga", 0.3333, 0.6667, 0.21], ["Ga", 0.3333, 0.1667, 0.21], ["Ga", 0.5, 0.5, 0.21], ["Ga", 0.6667, 0.8333, 0.21], ["Ga", 0.5, 0.0, 0.21], ["Ga", 0.6667, 0.3333, 0.21], ["Ga", 0.8333, 0.6667, 0.21], ["Ga", 0.8333, 0.1667, 0.21], ["N", 0.1667, 0.6667, 0.2229], ["N", 0.3333, 1.0, 0.2229], ["N", 0.1667, 0.1667, 0.2229], ["N", 0.3333, 0.5, 0.2229], ["N", 0.5, 0.8333, 0.2229], ["N", 0.5, 0.3333, 0.2229], ["N", 0.6667, 0.6667, 0.2229], ["N", 0.8333, 1.0, 0.2229], ["N", 0.6667, 0.1667, 0.2229], ["N", 0.8333, 0.5, 0.2229], ["N", 0.0, 0.8333, 0.2229], ["N", 1.0, 0.3333, 0.2229], ["H", 0.3333, 1.0, 0.2435], ["H", 0.1667, 0.1667, 0.2435], ["H", 0.3333, 0.5, 0.2435], ["H", 0.5, 0.8333, 0.2435], ["H", 0.6667, 0.6667, 0.2435], ["H", 0.6667, 0.1667, 0.2435], ["H", 0.8333, 0.5, 0.2435], ["H", 0.0, 0.8333, 0.2435], ["H", 1.0, 0.3333, 0.2435], ["Zn", 0.1895, 0.9958, 0.726], ["O", 0.7937, 0.5664, 0.7544], ["O", 0.3522, 0.1725, 0.6053], ["Zn", 0.8413, 0.9922, 0.6225], ["O", 0.7612, 0.0323, 0.7696], ["O", 0.9059, 0.6078, 0.8194], ["O", 0.0156, 0.8342, 0.7185], ["Zn", 0.8617, 0.5256, 0.6212], ["Zn", 0.0341, 0.1493, 0.7219], ["Zn", 0.9725, 0.4693, 0.8325], ["N", 0.9343, 0.6193, 0.6584], ["Zn", 0.3458, 0.9097, 0.775], ["O", 0.9503, 0.3975, 0.7931], ["Zn", 0.5135, 0.8551, 0.623], ["O", 0.667, 0.8378, 0.6049], ["Zn", 0.9986, 0.2123, 0.8455], ["O", 0.8261, 0.6484, 0.9612], ["Zn", 0.9663, 0.6455, 0.724], ["Zn", 0.8309, 0.484, 0.7848], ["O", 0.9994, 0.1784, 0.6577], ["Zn", 0.8334, 0.4766, 0.9441], ["Zn", 0.6525, 0.1647, 0.9461], ["Zn", 0.3393, 0.755, 0.7271], ["Zn", 0.681, 0.2176, 0.8491], ["Zn", 0.8504, 0.7282, 0.6674], ["Zn", 0.1635, 0.1639, 0.9467], ["O", 0.8156, 0.1579, 0.9611], ["Zn", 0.859, 0.2066, 0.8961], ["O", 0.4776, 0.4956, 0.9645], ["O", 0.5992, 0.4134, 0.6578], ["O", 0.0201, 0.5015, 0.6063], ["N", 0.3303, 0.0482, 0.7533], ["O", 0.6654, 0.3321, 0.964], ["Zn", 0.0564, 0.0337, 0.6704], ["O", 0.0937, 0.1287, 0.7574], ["Zn", 0.4586, 0.8376, 0.6735], ["Zn", 0.0984, 0.346, 0.7883], ["N", 0.6543, 0.8224, 0.9566], ["Zn", 0.5443, 0.6177, 0.7073], ["O", 0.325, 0.6572, 0.9642], ["Zn", 0.8188, 0.9905, 0.942], ["Zn", 0.3113, 0.6853, 0.8879], ["Zn", 0.8366, 0.8175, 0.7208], ["O", 0.3427, 0.1755, 0.9623], ["Zn", 0.965, 0.4719, 0.8848], ["O", 0.2156, 0.8123, 0.804], ["O", 0.4922, 0.0087, 0.6053], ["Zn", 0.3288, 0.23, 0.8505], ["Zn", 0.6758, 0.6696, 0.6137], ["O", 0.0143, 0.5251, 0.963], ["Zn", 0.007, 0.8395, 0.6186], ["Zn", 0.378, 0.6524, 0.7819], ["Zn", 0.1957, 0.6711, 0.6215], ["N", 0.1476, 0.1969, 0.8644], ["Zn", 0.3035, 0.406, 0.7402], ["O", 0.1788, 0.8343, 0.6031], ["O", 0.1789, 0.0595, 0.9162], ["O", 0.7323, 0.6364, 0.6987], ["Zn", 0.5609, 0.3095, 0.8949], ["O", 0.3243, 0.813, 0.921], ["Zn", 0.497, 0.1854, 0.8136], ["Zn", 0.5353, 0.9095, 0.8357], ["Zn", 0.5089, 0.1457, 0.7361], ["N", 0.4942, 0.8557, 0.8741], ["Zn", 0.0819, 0.4789, 0.7018], ["Zn", 0.3322, 0.4749, 0.6225], ["Zn", 0.5724, 0.686, 0.8333], ["N", 0.4397, 0.8145, 0.7599], ["Zn", 0.9313, 0.0249, 0.7799], ["Hf", 0.6891, 0.4934, 0.8389], ["Hf", 0.0265, 0.9963, 0.8903], ["N", 0.3043, 0.8114, 0.6509], ["O", 0.9989, 0.004, 0.602], ["Zn", 0.1806, 0.6894, 0.9478], ["O", 0.7008, 0.352, 0.812], ["O", 0.9088, 0.8491, 0.7936], ["O", 0.8351, 0.5465, 0.87], ["Zn", 0.875, 0.8817, 0.831], ["O", 0.4159, 0.7097, 0.8202], ["N", 0.2864, 0.4511, 0.7771], ["O", 0.9863, 0.9916, 0.9617], ["Zn", 0.1271, 0.7023, 0.6704], ["O", 0.5152, 0.139, 0.9159], ["Zn", 0.9955, 0.3398, 0.9451], ["O", 0.1393, 0.3497, 0.7143], ["N", 0.4492, 0.4231, 0.7171], ["Zn", 0.6768, 0.1613, 0.6263], ["O", 0.507, 0.765, 0.7038], ["Zn", 0.4707, 0.9757, 0.897], ["O", 0.8429, 0.0035, 0.7125], ["Zn", 0.7829, 0.3201, 0.7318], ["O", 0.6832, 0.3344, 0.6056], ["O", 0.6797, 0.7564, 0.7455], ["Zn", 0.0376, 0.7871, 0.8025], ["Zn", 0.5067, 0.3482, 0.9485], ["N", 0.6054, 0.287, 0.705], ["O", 0.7177, 0.8877, 0.8409], ["O", 0.4886, 0.9963, 0.9631], ["O", 0.8607, 0.8978, 0.6571], ["N", 0.612, 0.5702, 0.8077], ["O", 0.4283, 0.1248, 0.6617], ["O", 0.9329, 0.7986, 0.9077], ["O", 0.1496, 0.993, 0.6418], ["Zn", 0.4278, 0.4326, 0.7971], ["O", 0.8403, 0.1642, 0.6063], ["Zn", 0.5859, 0.116, 0.6823], ["Zn", 0.6899, 0.915, 0.8808], ["O", 0.0147, 0.8889, 0.8549], ["Zn", 0.9861, 0.8263, 0.9461], ["Zn", 0.773, 0.6229, 0.8987], ["Zn", 0.4829, 0.8249, 0.9469], ["Hf", 0.6318, 0.9128, 0.7399], ["Zn", 0.7842, 0.0115, 0.6758], ["N", 0.5913, 0.0791, 0.8175], ["Zn", 0.2493, 0.7071, 0.8321], ["Zn", 0.1822, 0.3357, 0.6767], ["N", 0.1493, 0.322, 0.9588], ["Zn", 0.0199, 0.7201, 0.8601], ["N", 0.8605, 0.0317, 0.9013], ["N", 0.3193, 0.5224, 0.904], ["O", 0.5053, 0.4994, 0.6047], ["Zn", 0.4948, 0.5373, 0.8955], ["O", 0.3511, 0.2297, 0.8078], ["Zn", 0.1727, 0.1654, 0.6187], ["Zn", 0.6506, 0.6475, 0.9474], ["N", 0.607, 0.4778, 0.9173], ["N", 0.1573, 0.3273, 0.6073], ["Zn", 0.329, 0.0089, 0.9422], ["Hf", 0.7791, 0.4348, 0.6763], ["N", 0.6303, 0.0008, 0.6549], ["N", 0.9064, 0.4616, 0.7101], ["O", 0.6208, 0.6044, 0.8645], ["N", 0.5313, 0.2899, 0.8559], ["N", 0.844, 0.6759, 0.6051], ["Hf", 0.7678, 0.186, 0.7941], ["O", 0.6856, 0.2301, 0.7621], ["O", 0.5729, 0.0249, 0.7171], ["Hf", 0.4289, 0.2919, 0.6835], ["O", 0.2027, 0.1334, 0.6972], ["Hf", 0.0032, 0.3302, 0.6327], ["O", 0.9569, 0.1722, 0.8066], ["Zn", 0.6381, 0.4647, 0.7289], ["Zn", 0.2172, 0.3561, 0.886], ["Zn", 0.5228, 0.3425, 0.622], ["O", 0.1771, 0.6859, 0.7081], ["Zn", 0.3101, 0.4906, 0.9443], ["O", 0.1609, 0.8472, 0.9621], ["Hf", 0.3267, 0.9909, 0.6319], ["N", 0.8825, 0.3659, 0.9174], ["Zn", 0.7237, 0.6779, 0.7772], ["N", 0.1266, 0.6217, 0.8622], ["O", 0.8198, 0.317, 0.6512], ["Zn", 0.2579, 0.1437, 0.7745], ["N", 0.8815, 0.2919, 0.8566], ["O", 0.3593, 0.6655, 0.6061], ["O", 0.3362, 0.3603, 0.6555], ["O", 0.1295, 0.4738, 0.6599]]}, "definitions": "The barrier for holes is the channel's valence edge less the insulator's, and that for electrons is the insulator's conduction edge less the channel's. By our own rule, the glass's valence edge passes over one filled level for every 20 anions, which in oxides usually puts it 0.2 to 0.7 eV under the highest, and with nitrogen can put it further. Its conduction edge passes over up to as many empty levels that are spread over fewer than ten atoms.", "run_times": ["r²SCAN and HSE06 on the channel's crystal (4 atoms): 11 s on 16 vCPUs (Intel Xeon).", "melt, quench and vibrations of the glass with PET-MAD, 6 runs (137 atoms): 4,224 to 4,928 s each on 4 vCPUs (AMD EPYC).", "r²SCAN relaxation of the glass in the DFT code, 6 runs (137 atoms): 368 to 1,154 s each on 16 vCPUs (AMD EPYC, Intel Xeon).", "levels of the glass in the DFT code, once with HSE06 and twice with dielectric-dependent PBE0, 6 runs (137 atoms): 830 to 1,463 s each on 16 vCPUs (AMD EPYC, Intel Xeon).", "melt and quench of the insulator on the channel with PET-MAD, 10 runs (325 atoms): 1,208 to 3,700 s each on 16 vCPUs (AMD EPYC).", "r²SCAN relaxation of the stack in the DFT code, 10 runs (415 atoms): 531 to 834 s each on 16 vCPUs (AMD EPYC)."]}